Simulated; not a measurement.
{"formula": "Zn3InGaO6", "space_group": "R3m", "property": "point defect", "of": {"defect": "Al on Zn's site", "site": ["Zn", "3a", 0, 0, 0.1243]}, "method": {"name": "HSE06 supercell at one k-point, with the atoms held where r²SCAN left them after a search in PBEsol, and corrected for its size", "program": "VASP 6.6.1, with our DFT code for the band gap and the permittivities, and pydefect 0.10.1 for the correction"}, "notes": ["Charges from +1 to −1 were calculated, in a supercell of 99 atoms whose images lie 9.9 Å apart. There, at one mean-value k-point, away from Γ, VASP relaxed twelve defect structures with PBEsol, and then, with r²SCAN, the best at each charge that the defect held. A relaxation stops, often at its first step in the second functional, once it is predicted to gain under 4 meV more in the first or 8 meV in the second, and that gain is counted. One that runs out of steps may have up to 50 meV left. The size correction (after Kumagai and Oba) uses a static permittivity of 9.6 to 11.5 by axis. Of three sites it is on the one that is lowest at a charge of +1, by 0.00 and 0.03 eV in PBEsol. Its other charges were started only there, and on another site its levels may differ.", "Only the nearest neighbours are listed, so longer bonds may be left out.", "The remaining notes are on the crystal's structure and ground state.", "The gap of an oxide of Zn, Cd, In or tetravalent Sn in r²SCAN is often half the real one."], "caution": "Some of these results are doubtful; see the notes after them.", "values": {"host_band_gap_eV": 2.8, "stable_charges": [1, 0], "transition_levels": [{"charges": "+1/0", "above_valence_band_eV": 2.77, "below_conduction_band_eV": 0.03, "kind": "shallow donor"}]}, "structure": {"cell": {"a": 3.288, "c": 41.393}, "sites": [["Zn", "3a", 0, 0, 0], ["Zn", "3a", 0, 0, 0.1243], ["Zn", "3a", 0, 0, 0.5197], ["In", "3a", 0, 0, 0.2599], ["Ga", "3a", 0, 0, 0.3955], ["O", "3a", 0, 0, 0.0624], ["O", "3a", 0, 0, 0.1719], ["O", "3a", 0, 0, 0.3481], ["O", "3a", 0, 0, 0.4431], ["O", "3a", 0, 0, 0.5671], ["O", "3a", 0, 0, 0.9528]], "relaxed_in": "r²SCAN", "starting_structure": "a calculated one from the Materials Project"}, "ground_state": {"method": "r²SCAN", "program": "our DFT code", "energy_above_hull_meV_per_atom": 14, "magnetic_order": "none"}, "notes_on_the_results": {"notes": ["VASP then ran HSE06 on two of the defect's structures and on the perfect cell, with the atoms held. Those are the states that were stable in r²SCAN or might become so, and the hybrid hasn't tested any other charge. The valence-band top is the perfect cell's highest level, moved by r²SCAN's step from its k-point to the true top, and the gap of 2.8 eV is HSE06's by our DFT code.", "As the Fermi level rises through the gap, the defect's charge goes from +1 to 0. (+1/0) is shallow: no deeper state of its electron was found, and a hydrogen-like model with a calculated band mass of 0.23 free-electron masses binds it by roughly 0.03 eV. No negative state was found to be stable in the gap.", "Counting from the valence-band top, the study from r²SCAN's energies, in the same gap, has (+1/0) shallow, about 0.03 eV from the conduction-band bottom by a hydrogen-like model.", "At a charge of +1, it has 4 O at 1.81 Å, where Zn had 4 O at 1.99 Å.", "In HSE06 some of the charge is in a band at a charge of 0, so that state is left out.", "At a charge of −1 the extra electrons spread widely from each of the search's usual starting structures that settled in PBEsol, whose conduction band lies too low. So four distorted starting structures were relaxed again at a k-point where that band lies 0.60 eV higher. None gave a settled structure with those electrons localised in the gap. A DX centre isn't ruled out.", "These further numbers aren't settled. A state at a charge of 0 isn't counted, since some of the charge is in a band. If it is counted, then by HSE06's own states, at +1 and 0, (+1/0) lies 0.99 eV inside the conduction band. The energy of so spread an electron depends on the cell. At its one k-point, the perfect crystal's lowest empty level lies 1.24 eV above the conduction-band bottom, and the electron gains up to 0.11 eV by exchange with itself.", "A shallow level's depth isn't the hybrid's own, since the model takes its mass and permittivity from the study in r²SCAN. HSE06 often makes so wide a gap too narrow, by a few tenths of an eV or, in the widest, by over 2 eV, so levels may lie further from one edge or both than is given, and one just inside the true gap may be missed."], "on_the_method": {"known_error": "Twenty donors' levels were 0.13 eV from measured ones on average, but the eight deeper than 0.1 eV were 0.3 off and the worst 1.2."}}, "run_times": {"this_property": ["Our DFT code, r²SCAN single point (11 atoms, 100 k-points): 7 s on 4 vCPUs (Intel Xeon Platinum 8488C).", "Our DFT code, HSE06 single point with band energies (11 atoms, 100 k-points, bands at 1 k-point): 48 s on 16 vCPUs (AMD EPYC).", "Our DFT code, r²SCAN single point with band energies (11 atoms, 169 k-points, bands at 4 k-points): 10 s on 4 vCPUs (AMD EPYC).", "Our DFT code, r²SCAN DFPT Γ-point phonons, permittivity and Born charges with their ground state (11 atoms, 128 k-points, further k-points of its own for the field's response): 62 s on 16 vCPUs (AMD EPYC).", "pydefect, finite-size charge corrections, 12 runs: 2 to 4 s each on 4 vCPUs, summing to 26 s.", "Its runs, timed or not, include those on the perfect crystal, and the semilocal search for the defect's structures."]}}